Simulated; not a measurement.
{"formula": "SrIrTeO6", "space_group": "P312", "property": "band gap", "method": {"name": "HSE06, without phonons or spin–orbit coupling", "program": "The DFT code (and the DFT code for the ground state's spin–orbit coupling)", "known_error": "In our one test on a magnet of a 4d or 5d metal HSE06's gap was about 2 eV wider than the measured one, and in 44 magnetic insulators of 3d metals it missed by 0.7 eV on average."}, "notes": ["Whether the gap is direct is judged in the zone of the magnetic cell, which is twice as large as the crystal's primitive cell and folds its bands.", "HSE06 with spin–orbit coupling isn't set up here for magnets.", "Spin–orbit coupling, which is left out, may change this gap.", "An atomic sphere holds only a third to three quarters of a 4d or 5d ion's spin.", "The remaining notes are on the crystal's structure and ground state.", "The ground state's two gaps alone don't show whether spin–orbit coupling has inverted the bands.", "The magnetic orders were compared without spin–orbit coupling, which is strong on Ir, and can change which is lowest.", "r²SCAN can choose the wrong magnetic order, or give one to a crystal that really has none."], "caution": "Some of these results are doubtful; see the notes after them.", "structure": {"cell": {"a": 5.256, "c": 5.368}, "sites": [["Sr", "1a", 0, 0, 0], ["Ir", "1d", "1/3", "2/3", 0.5], ["Te", "1f", "2/3", "1/3", 0.5], ["O", "6l", 0.3753, 0.0071, 0.7008]], "relaxed_in": "r²SCAN", "starting_structure": "a calculated one, made by putting other elements into a structure from the Materials Project or the Crystallography Open Database and relaxing it with the learned potential PET-OMat"}, "values": {"band_gap_eV": 1.75, "gap_type": "indirect", "least_direct_gap_eV": 1.79, "band_gap_with_spin_orbit_eV": null, "sizes_of_the_largest_moments_within_atomic_spheres_μB": {"Ir": 0.49, "O": 0.11}}, "ground_state": {"method": "r²SCAN", "program": "The DFT code, and the DFT code for spin–orbit coupling, in r²SCAN's locally collinear form", "energy_above_hull_meV_per_atom": 28, "band_gap_eV": 0.43, "band_gap_with_spin_orbit_eV": 0.42, "magnetic_order": "antiferromagnetic", "kind_of_order_is_decided_in_this_method": false}, "notes_on_the_results": {"notes": ["HSE06 can hold up moments and open a false gap in a compound of a 4d or 5d metal that is really a metal, as many ruthenates and molybdates are.", "The remaining notes are on the crystal's structure and ground state.", "The magnetic order is undecided, since the lowest states are too close to rank with confidence.", "A distortion to a lower symmetry strains the crystal by up to 1.5% and shifts atoms by up to 0.05 Å, which is averaged out in the structure that is given.", "The two runs' gaps are 0.42 eV with the coupling and 0.45 eV without it. The gap with the coupling is given as it stands, so its difference from the ground state's own gap includes the change of PAW data. The spins' common axis was held where it started, and another may be lower in energy.", "With spin–orbit coupling, Ir's spin density can point many ways within each atom, and r²SCAN has no unique form for that. The run with it takes the locally collinear form, which follows the spin's direction at each point. The gap and Ir's spin can depend strongly on that choice, and on the code. The projected form, which is the DFT code's default and takes only the spin along one axis, tends to give narrower gaps, and the multicollinear form wider ones. None is known to be the most accurate."]}, "run_times": {"this_property": ["HSE06 single point with band energies (18 atoms, 30 k-points, bands at 6 k-points, spin-polarised): 1.8 min on 16 vCPUs (AMD EPYC)."]}}